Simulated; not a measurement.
{"formula": "C44H26", "space_group": "P-1", "property": "spin–orbit splittings at the band edges", "method": {"name": "r²SCAN with spin–orbit coupling", "program": "dft", "known_error": "In our tests on 11 semiconductors with no atom heavier than tellurium, r²SCAN's split-off energies were typically 5% under the measured ones (in Carrier and Wei, arXiv:cond-mat/0403409), while its gaps are usually too narrow, and its spin splittings have had only one test against measurement (Sakano et al., arXiv:1205.3005)."}, "notes": ["The bands, and so the gap, were made self-consistent with spin–orbit coupling, with no atom moved.", "The crystal has an inversion, which with time reversal keeps every level twofold, so no band's spins are split.", "Coordinates of k are in the reciprocal axes of the conventional cell."], "caution": "The crystal's structure or ground state is in some doubt; see the notes after the results.", "structure": {"cell": {"a": 7.841, "b": 8.61, "c": 10.649, "alpha": 99.08, "beta": 90.6, "gamma": 113.99}, "sites": [["C", "2i", 0.0138, 0.1384, 0.3349], ["C", "2i", 0.0128, 0.4886, 0.7931], ["C", "2i", 0.0359, 0.4139, 0.2852], ["C", "2i", 0.0436, 0.7702, 0.7455], ["C", "2i", 0.067, 0.6952, 0.2398], ["C", "2i", 0.1336, 0.2227, 0.4411], ["C", "2i", 0.1397, 0.5761, 0.9001], ["C", "2i", 0.1626, 0.5015, 0.3951], ["C", "2i", 0.1713, 0.8536, 0.8546], ["C", "2i", 0.189, 0.7791, 0.3448], ["C", "2i", 0.2098, 0.4062, 0.4763], ["C", "2i", 0.2159, 0.7544, 0.9302], ["C", "2i", 0.2405, 0.6853, 0.426], ["C", "2i", 0.2478, 0.1199, 0.0165], ["C", "2i", 0.2623, 0.0431, 0.8935], ["C", "2i", 0.3296, 0.4946, 0.5866], ["C", "2i", 0.3381, 0.2967, 0.0572], ["C", "2i", 0.3612, 0.7676, 0.537], ["C", "2i", 0.3746, 0.1511, 0.8141], ["C", "2i", 0.4043, 0.6734, 0.6166], ["C", "2i", 0.4514, 0.4057, 0.9782], ["C", "2i", 0.469, 0.3275, 0.8561], ["H", "2i", 0.0263, 0.766, 0.1784], ["H", "2i", 0.0407, 1.0012, 0.6897], ["H", "2i", 0.174, 0.1506, 0.5015], ["H", "2i", 0.1618, 0.0395, 0.0805], ["H", "2i", 0.1773, 0.5021, 0.9595], ["H", "2i", 0.2478, 0.9191, 0.3694], ["H", "2i", 0.3161, 0.8197, 1.0129], ["H", "2i", 0.3183, 0.3489, 0.1525], ["H", "2i", 0.3628, 0.4206, 0.6487], ["H", "2i", 0.393, 0.0957, 0.7192], ["H", "2i", 0.4174, 0.9073, 0.5616], ["H", "2i", 0.4397, 0.5964, 0.2076], ["H", "2i", 0.4952, 0.74, 0.7033]], "relaxed_in": "r²SCAN+rVV10", "starting_structure": "a measured one from the Crystallography Open Database"}, "values": {"r²SCAN_gap_without_the_coupling_eV": 1.96, "r²SCAN_gap_with_the_coupling_eV": 1.96, "valence_top_at": "zone-boundary point k = (0.5, −0.5, 0.5)", "conduction_bottom_at": "zone-boundary point k = (0.5, 0, −0.5)", "valence_spin_splitting_meV": 0, "valence_spin_splitting_coefficient_α_eV_Å": 0, "conduction_spin_splitting_meV": 0, "conduction_spin_splitting_coefficient_α_eV_Å": 0}, "ground_state": {"method": "r²SCAN+rVV10", "program": "dft", "energy_above_hull_meV_per_atom": 141, "magnetic_order": "none"}, "notes_on_the_results": {"notes": ["Without the coupling, neither edge is a threefold level that lies clear of the other bands, so no split-off energy is given.", "The remaining notes are on the crystal's structure and ground state.", "In our tests on crystals of molecules, so narrow a gap in r²SCAN+rVV10 was typically 25 to 40% narrower than HSE06's, which may itself be too narrow."]}, "run_times": {"this_property": ["r²SCAN single point, 2 runs (70 atoms): 11 s (18 k-points) and 34 s (75 k-points) on 16 vCPUs (Intel Xeon).", "r²SCAN single point with band energies, 2 runs (70 atoms, 18 k-points): 15 s (bands at 78 k-points) and 24 s (bands at 53 k-points) on 16 vCPUs.", "r²SCAN+SOC single point with band energies (70 atoms, 18 k-points, with a search for the band edges over many further k-points): 21 s on 16 vCPUs (AMD EPYC).", "Together these used 28 vCPU-minutes."]}}